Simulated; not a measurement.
{"formula": "CaMgAg2", "space_group": "P4/mmm", "property": "orbital make-up of the electronic states", "method": {"name": "r²SCAN, with Löwdin's projections of the states", "program": "our DFT code", "known_error": "In our tests on 61 crystals, our DFT code and VASP agreed within 0.05 eV on a centre and 1 point on a share nine times in ten, but another choice of orbitals often changes a share by 10 to 60% of itself, and typically moves a centre by 0.1 eV, or by 0.3 for an early metal's d and 0.7 for a metal's p."}, "notes": ["Our DFT code projects the states on free atoms' orbitals, made orthogonal by Löwdin's method, and our own script averages over energy, so counts and shares are approximate.", "A shell's centre is the mean energy of the middle 80% of its filled states, over all its element's atoms, and its marks are the means around their 10% and 90% points. Its count includes its share of the bonds, so a formally empty shell has one too.", "Energies are from the Fermi level, and states are counted down to −12 eV. A shell may have gaps between its marks, so its centre is a mean and needn't be a level. Weight in a distant band can pull a mark far out, and the centre too.", "Densities of states are of both spins, and are converged to about 5%, except beside narrow peaks and in dips. Those at the Fermi level are averaged over about 0.1 eV, so beside a steep edge they take in its tail.", "The empty d shell of Ca is projected on for the shares, and not for the counts.", "The d shell of Ca is wide enough to take in part of the neighbours' states, so its weight at the Fermi level can be too high."], "caution": "Some of these results are doubtful; see the notes after them.", "structure": {"cell": {"a": 3.508, "c": 6.998}, "sites": [["Ca", "1a", 0, 0, 0], ["Mg", "1b", 0, 0, 0.5], ["Ag", "2h", 0.5, 0.5, 0.2875]], "relaxed_in": "r²SCAN", "starting_structure": "a calculated one from the Alexandria database"}, "values": {"filled_shells": {"Ag 4d": {"electrons_per_atom": 9.9, "centre_eV": -5.16, "lower_mark_eV": -5.7, "upper_mark_eV": -4.6}}, "states_at_the_fermi_level_per_eV_per_atom": 0.4, "mean_states_per_eV_per_atom_in_ranges_from_the_fermi_level": {"−1.5 to 0 eV": 0.35, "−0.3 to 0 eV": 0.39, "0 to 0.3 eV": 0.41, "0 to 1.5 eV": 0.44}, "shares_at_the_fermi_level_percent": {"Ca 3d": 29, "Ag 4d": 3, "the rest": 67}, "states_at_the_fermi_level_per_eV_per_atom_of_its_element": {"Ca 3d": 0.47, "Ag 4d": 0.027}}, "ground_state": {"method": "r²SCAN", "program": "our DFT code", "energy_above_hull_meV_per_atom": 32, "magnetic_order": "none"}, "notes_on_the_results": {"notes": ["Within 1.5 eV of the Fermi level the density of states, per eV and atom and averaged over about 0.1 eV, is highest (0.48) at +1.25 eV. Within 1.5 eV of the Fermi level it is lowest (0.32) at the lower end of that range.", "The rest of the states lies in shells that aren't named, such as most elements' outer s, or in no orbital, as between the atoms. At the Fermi level it is so large that the named shells are a poor description. Most metals' empty p shells aren't projected on, so their neighbours' counts and shares take in part of that weight."]}, "run_times": {"this_property": ["Our DFT code, r²SCAN single point with density of states, 2 runs (4 atoms, 500 k-points, 3,610-point k-mesh for the density of states): 20 s each on 4 vCPUs (AMD EPYC).", "Of these, the runs added for the analysis of the shells (methods run: r²SCAN) used 80 vCPU-seconds.", "Of these, the runs added for the analysis of the Fermi level (methods run: r²SCAN) used 80 vCPU-seconds.", "A calculation may also rest on runs that weren't added for it."]}}